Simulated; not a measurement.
{"formula": "SrAl2As2O7", "space_group": "R32", "property": "refractive index and optical absorption", "method": {"name": "r²SCAN by independent particles, moved to HSE06's gap, without excitons, local fields, phonons or spin–orbit coupling", "program": "dft", "known_error": "In our tests on 54 crystals with direct gaps over 1.2 eV, it missed the refractive index measured below the gap by 3% on average, while Abbe numbers were about a quarter too high, and absorption near the edge was often only half the measured."}, "notes": ["Coordinates of k are in the reciprocal axes of the conventional cell.", "The remaining notes are on the crystal's structure and ground state.", "The gap in r²SCAN is typically 20 to 30% too narrow, by our tests."], "structure": {"cell": {"a": 5.2, "c": 23.623}, "sites": [["Sr", "3a", 0, 0, 0], ["Al", "6c", 0, 0, 0.4283], ["As", "6c", 0, 0, 0.2284], ["O", "3b", 0, 0, 0.5], ["O", "18f", 0.0123, 0.4052, 0.9334]], "relaxed_in": "r²SCAN", "starting_structure": "a calculated one from the Open Quantum Materials Database"}, "values": {"refractive_index_at_long_wavelengths": 1.72, "electronic_permittivity": 2.96, "refractive_index_at_589_nm": 1.75, "refractive_index_at_589_nm_by_polarisation": {"across c": 1.78, "along c": 1.69}, "birefringence_at_long_wavelengths": 0.079, "birefringence_at_589_nm": 0.087, "abbe_number": 39, "onset_of_direct_absorption_at_1_per_μm_eV": 5.71, "onset_above_band_gap_eV": 0.09, "onset_of_direct_absorption_at_10_per_μm_eV": 5.71, "direct_absorption_at_589_nm_per_μm": 0, "efficiency_of_an_ideal_solar_cell_0.5_μm_thick_by_direct_absorption_percent": 0.0}, "ground_state": {"method": "r²SCAN", "program": "dft", "energy_above_hull_meV_per_atom": 1, "magnetic_order": "none"}, "notes_on_the_results": {"notes": ["Every transition is moved up by 0.87 eV, which makes the least direct gap 5.71 eV, as in HSE06. The band gap in HSE06 is 5.62 eV, and without phonons nothing is absorbed between the two.", "The transition across r²SCAN's least direct gap, at a point near k = (0.29, 0.33, 1.13), is allowed: its Kane energy 2|p|²/m is 2.06 eV, as a mean over polarisations (3.0 across c and 0.20 along c). That is summed over the 2 transitions within about 0.03 eV of the lowest.", "The polarisations' onsets lie close together: their spread, from where one reaches 1 per μm to where all do, is 0.03 eV.", "Up to 13 eV, the mean ε₂, smoothed, has peaks of 3.0 at 6.8 eV, 2.6 at 8.5 eV, 2.9 at 10.8 eV and 2.8 at 12.0 eV.", "The onsets share the error of HSE06's gap. In our tests on crystals other than halides to which it gave 4 to 6 eV, HSE06 missed 14 measured band gaps by 0.4 eV on average, nearly always too narrow, and 28 edges of absorption by as much, either way."]}, "run_times": {"this_property": ["HSE06 single point with band energies (12 atoms, 36 k-points, bands at 5 k-points): 19 s on 16 vCPUs (AMD EPYC).", "r²SCAN single point with independent-particle optics, 2 runs (12 atoms, 108 k-points): 12 s (1 k-point for the optics, 30 empty bands) and 5.7 min (44 empty bands) on 4 vCPUs (AMD EPYC).", "Together these used 28 vCPU-minutes."]}}